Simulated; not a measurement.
{"formula": "Pb2TiVO6", "space_group": "I4mm", "property": "electric field gradients and quadrupole couplings", "method": {"name": "r²SCAN+U (U = 1.4 eV on Ti and 1 eV on V)", "program": "dft", "known_error": "In our tests on 74 crystals, none a known magnet or with a U, 83 quadrupole couplings lay typically 10% from the measured ones, but small ones can be far off, and in four salts with nearly degenerate d orbitals Fe's Mössbauer splittings were mostly 1.6 to 3 times too large."}, "notes": ["The gradients are for atoms at rest. Vzz is the tensor's principal value of largest size. A coupling is the size of eQVzz/h, for the isotope's tabulated quadrupole moment Q (Stone, IAEA, INDC(NDS)-0833, 2021). A site's number counts its element's sites in the structure's order.", "Spin–orbit coupling is left out, which can move the gradients at and beside Pb. In our tests it moved some heavy elements' by next to nothing, and Bi's in Bi₂Se₃ by over half.", "We haven't compared a gradient at Pb with measurement, so the known error doesn't cover it.", "The gradients are those of the magnetic state, whose order, uneven filling of the orbitals or slight distortion can give a site a gradient or an asymmetry that the structure's symmetry forbids. Where it makes a site's atoms differ, the largest is given. An NQR line leaves out the hyperfine field of that order, which would split it.", "The remaining notes are on the crystal's structure and ground state.", "r²SCAN+U can choose the wrong magnetic order, or give one to a crystal that really has none.", "A U can give moments to a compound with one d electron that really has none, as it does the metal SrVO₃, and VO₂, whose ions really pair."], "caution": "Some of these results are doubtful; see the notes after them.", "values": {"sites": {"Pb": {"Vzz_1e21_V_per_m2": -16.1, "asymmetry": 0.36}, "Ti": {"Vzz_1e21_V_per_m2": 1.58, "asymmetry": 0.0, "isotope": "49Ti", "quadrupole_coupling_size_MHz": 9.43, "highest_NQR_line_MHz": 2.02}, "V": {"Vzz_1e21_V_per_m2": 10.6, "asymmetry": 0.0, "Vzz_axis": "along c (towards a neighbouring O)", "isotope": "51V", "quadrupole_coupling_size_MHz": 13.4, "highest_NQR_line_MHz": 2.87}, "O1": {"Vzz_1e21_V_per_m2": -0.44, "asymmetry": 0.0, "isotope": "17O", "quadrupole_coupling_size_MHz": 0.275, "highest_NQR_line_MHz": 0.082}, "O2": {"Vzz_1e21_V_per_m2": -0.082, "asymmetry": 0.19, "isotope": "17O", "quadrupole_coupling_size_MHz": 0.05, "highest_NQR_line_MHz": 0.015}, "O3": {"Vzz_1e21_V_per_m2": -3.08, "asymmetry": 0.93, "isotope": "17O", "quadrupole_coupling_size_MHz": 1.9, "highest_NQR_line_MHz": 0.51}}}, "structure": {"cell": {"a": 5.393, "c": 9.279}, "sites": [["Pb", "4b", 0, 0.5, 0], ["Ti", "2a", 0, 0, 0.2208], ["V", "2a", 0, 0, 0.7206], ["O", "2a", 0, 0, 0.4069], ["O", "2a", 0, 0, 0.8993], ["O", "8c", 0.2489, 0.2489, 0.6627]], "relaxed_in": "r²SCAN+U (U = 1.4 eV on Ti and 1 eV on V)", "starting_structure": "a calculated one from the Alexandria database"}, "ground_state": {"method": "r²SCAN+U", "program": "dft", "energy_above_hull_meV_per_atom": 8, "magnetic_order": "antiferromagnetic"}, "notes_on_the_results": {"notes": ["By Löwdin's projections, V's d orbitals hold 3.20 electrons, and dxy + dx²−y² − (dxz + dyz)/2 − dz² is +0.47, with z along the axis of Vzz. These counts move charge from anions to cations, so they compare only between sites with like neighbours, and to about 0.03 electron. A positive imbalance makes Vzz more positive, but uneven p orbitals, which aren't counted, often outweigh it.", "Where the asymmetry is near 1, Vzz's sign and axis say little.", "The remaining notes are on the crystal's structure and ground state.", "The electrons with a U may settle in several states, and this is the lowest that a search found in this cell."]}, "run_times": {"this_property": ["r²SCAN+U single point with electric field gradients (20 atoms, 144 k-points, spin-polarised): 49 s on 16 vCPUs (Intel Xeon).", "r²SCAN+U single point (20 atoms, 144 k-points, spin-polarised): 92 s on 16 vCPUs (Intel Xeon).", "Together these used 38 vCPU-minutes."]}}